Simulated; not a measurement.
{"formula": "CaNi2(PO4)2", "space_group": "C2/c", "property": "orbital make-up of the electronic states", "method": {"name": "r²SCAN+U (U = 2.4 eV on Ni), with Löwdin's projections of the states", "program": "our DFT code", "known_error": "In our tests on eleven compounds of Cr to Ni, VASP's U, which acts on other orbitals than our DFT code's, gave the d states 1 to 9 points more of the valence edge, in one made the lowest empty state another band's, and moved the d states' centre up by up to 0.4 eV and the anion's p down by up to 0.6 in the five where those were compared, while another choice of orbitals often changes a share by 10 to 60% of itself."}, "notes": ["Our DFT code projects the states on free atoms' orbitals, made orthogonal by Löwdin's method, and our own script averages over energy, so counts and shares are approximate.", "A shell's centre is the mean energy of the middle 80% of its filled states, over all its element's atoms, and its marks are the means around their 10% and 90% points. Its count includes its share of the bonds, so a formally empty shell has one too.", "What a shell has below the lowest energy that is counted, as in the 2s bands of N, O and F, is left out, so its count can be short.", "Energies are from the valence-band top, and states are counted down to −12 eV. A shell may have gaps between its marks, so its centre is a mean and needn't be a level. Weight in a distant band can pull a mark far out, and the centre too.", "The U lowers the filled states of the shell that it acts on and raises the empty ones, so these figures depend on its size.", "The shares of the highest filled and the lowest empty state are means over any states that are degenerate with them. Those within 0.3 eV can differ, since a flatter band nearby can outweigh that state.", "The rest of the states lies in shells that aren't named, such as most elements' outer s, or in no orbital, as between the atoms. Most metals' empty p shells aren't projected on, so their neighbours' counts and shares take in part of that weight.", "The empty d shell of Ca is projected on for the shares, and not for the counts.", "The d shell of Ca is wide enough to take in part of the neighbours' states, so its weight in the filled states can be too high.", "The remaining notes are on the crystal's structure and ground state.", "In our tests on oxides of divalent Mn or Ni, the gap in r²SCAN with a U was mostly too narrow, by up to 1.8 eV.", "r²SCAN+U can choose the wrong magnetic order, or give one to a crystal that really has none."], "caution": "The crystal's structure or ground state is in some doubt; see the notes after the results.", "structure": {"cell": {"a": 16.704, "b": 4.939, "c": 16.78, "beta": 117.89}, "sites": [["Ca", "8f", 0.1561, 0.1635, 0.1439], ["Ni", "4c", 0.25, 0.25, 0], ["Ni", "4e", 0, 0.1386, 0.25], ["Ni", "8f", 0.0955, 0.205, 0.4603], ["P", "8f", 0.0144, 0.2927, 0.6117], ["P", "8f", 0.217, 0.223, 0.3688], ["O", "8f", 0.0219, 0.3975, 0.1293], ["O", "8f", 0.0537, 0.1248, 0.6982], ["O", "8f", 0.0861, 0.2177, 0.9515], ["O", "8f", 0.0726, 0.2212, 0.5654], ["O", "8f", 0.119, 0.2389, 0.3545], ["O", "8f", 0.2253, 0.3222, 0.2877], ["O", "8f", 0.2237, 0.0873, 0.5505], ["O", "8f", 0.2465, 0.4344, 0.1038]], "relaxed_in": "r²SCAN+U (U = 2.4 eV on Ni)", "starting_structure": "a calculated one from the Materials Project"}, "values": {"filled_shells": {"Ni 3d": {"electrons_per_atom": 8.2, "centre_eV": -2.76, "lower_mark_eV": -5.3, "upper_mark_eV": -1.0}, "P 3p": {"electrons_per_atom": 1.0, "centre_eV": -5.32, "lower_mark_eV": -6.6, "upper_mark_eV": -2.6}, "O 2p": {"electrons_per_atom": 5.1, "centre_eV": -3.13, "lower_mark_eV": -6.6, "upper_mark_eV": -0.7}}, "shares_within_0.3_eV_of_the_valence_band_top_percent": {"O 2p": 75, "Ni 3d": 22, "Ca 3d": 1, "the rest": 2}, "shares_within_0.3_eV_of_the_conduction_band_bottom_percent": {"Ni 3d": 87, "O 2p": 7, "P 3p": 1, "the rest": 6}, "shares_of_the_highest_filled_state_percent": {"O 2p": 75, "Ni 3d": 23, "the rest": 2}, "shares_of_the_lowest_empty_state_percent": {"Ni 3d": 88, "O 2p": 4, "P 3p": 1, "the rest": 7}}, "ground_state": {"method": "r²SCAN+U", "program": "our DFT code", "energy_above_hull_meV_per_atom": 12, "magnetic_order": "antiferromagnetic"}, "notes_on_the_results": {"notes": ["The remaining notes are on the crystal's structure and ground state.", "The electrons with a U may settle in several states, and this is the lowest that a search found in this cell."]}, "run_times": {"this_property": ["Our DFT code, r²SCAN+U single point with density of states, 2 runs (104 atoms, 3×3×3 k-mesh, 168-point k-mesh for the density of states, spin-polarised): 43 to 45 min each on 16 vCPUs (AMD EPYC).", "Of these, the runs added for the analysis of the shells (methods run: r²SCAN+U) used 11 vCPU-hours.", "Of these, the runs added for the analysis of the band edges (methods run: r²SCAN+U) used 12 vCPU-hours.", "A calculation may also rest on runs that weren't added for it."]}}